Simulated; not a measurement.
{"formula": "MgWO4", "space_group": "P2/c", "property": "Seebeck coefficient against doping and temperature", "of": {"carriers": "electrons"}, "method": {"name": "Boltzmann equation at a constant relaxation time, on HSE06's bands with spin–orbit coupling, as our own script fitted them to its levels and r²SCAN's", "program": "The DFT code and BoltzTraP2 26.3.1", "known_error": "In our only tests with gaps over 1 eV in r²SCAN, on three oxides and TiCoSb, whose gaps reach 2.2 eV, it fell short of all 14 measured coefficients, typically by a third."}, "notes": ["BoltzTraP2 interpolated the bands from 372 k-points that symmetry leaves distinct, and misses further points near the edges by about 2 meV.", "Each mass is that of one parabolic band with as many electrons and the same conductivity or Seebeck coefficient.", "The values without an axis are for grains of all orientations side by side. In so low a symmetry the axes are the conductivity's principal ones, which are found anew at each doping and temperature.", "While one sign of carrier conducts, the coefficient depends on how the relaxation time changes with energy, and not on its length. The second set of values has scattering in proportion to the density of states, which in doped crystals missed measurements by more, nearly always falling short, and sometimes had the wrong sign.", "Doping only moves the Fermi level in the static crystal's bands, which is crude at 10²¹ per cm³. Phonon drag and polarons are left out, and whether the crystal can be so doped or so heated isn't calculated.", "The remaining notes are on the crystal's structure and ground state.", "In a wide-gap oxide of Ti, V, Nb, Ta, Mo or W, the gap in r²SCAN is typically 0 to 15% below the measured edge of absorption, by our tests."], "caution": "Some of these results are doubtful; see the notes after them.", "values": {"net_doping_per_cm3": [1e+18, 1e+19, 1e+20, 1e+21], "seebeck_coefficient_microvolt_per_K": {"300 K": [-617, -420, -231, -95], "600 K": [-735, -537, -342, -168], "900 K": [-796, -598, -401, -212]}, "seebeck_coefficient_with_scattering_by_density_of_states_microvolt_per_K": {"300 K": [-544, -347, -160, -18], "600 K": [-647, -449, -254, -81], "900 K": [-714, -516, -319, -135]}, "seebeck_coefficient_by_axis_microvolt_per_K": {"best conducting": {"300 K": [-622, -425, -235, -90], "600 K": [-723, -525, -329, -146], "900 K": [-828, -630, -433, -243]}, "second": {"300 K": [-620, -423, -235, -114], "600 K": [-764, -566, -372, -203], "900 K": [-774, -576, -378, -186]}, "third": {"300 K": [-599, -402, -212, -64], "600 K": [-698, -500, -304, -126], "900 K": [-760, -562, -364, -177]}}, "conductivity_over_relaxation_time_1e18_per_ohm_m_s": {"300 K": [0.01, 0.1, 0.99, 7.5], "600 K": [0.0072, 0.072, 0.7, 5.9], "900 K": [0.0053, 0.053, 0.52, 4.7]}, "conductivity_over_relaxation_time_by_axis_1e18_per_ohm_m_s": {"best conducting": {"300 K": [0.015, 0.15, 1.4, 11], "600 K": [0.01, 0.1, 0.99, 8.1], "900 K": [0.0071, 0.071, 0.7, 6.7]}, "second": {"300 K": [0.01, 0.1, 1.0, 8.0], "600 K": [0.0083, 0.082, 0.81, 7.5], "900 K": [0.0069, 0.069, 0.67, 5.8]}, "third": {"300 K": [0.0057, 0.057, 0.53, 3.3], "600 K": [0.0032, 0.032, 0.31, 2.2], "900 K": [0.002, 0.02, 0.19, 1.6]}}, "fermi_level_above_the_conduction_band_bottom_eV": {"300 K": [-0.12, -0.06, 0.01, 0.11], "600 K": [-0.31, -0.19, -0.07, 0.07], "900 K": [-0.54, -0.36, -0.18, 0.01]}, "conductivity_mass_in_electron_masses": {"300 K": [2.7, 2.8, 2.9, 3.8], "600 K": [3.9, 3.9, 4.0, 4.8], "900 K": [5.3, 5.3, 5.4, 6.0]}, "seebeck_mass_in_electron_masses": {"300 K": [2.6, 2.6, 2.7, 3.4], "600 K": [3.3, 3.3, 3.3, 3.6], "900 K": [3.5, 3.5, 3.5, 3.6]}, "highest_power_factor_over_relaxation_time_1e10_W_per_m_K2_s": {"300 K": 6.8, "600 K": 17, "900 K": 21}, "doping_at_that_power_factor_per_cm3": {"300 K": 7e+20, "600 K": 1e+21, "900 K": 1e+21}, "seebeck_coefficient_at_that_power_factor_microvolt_per_K": {"300 K": -111, "600 K": -168, "900 K": -212}, "gap_of_these_bands_eV": 4.86}, "structure": {"cell": {"a": 4.685, "b": 5.687, "c": 4.923, "beta": 90.5}, "sites": [["Mg", "2e", 0, 0.1712, 0.25], ["W", "2f", 0.5, 0.6827, 0.25], ["O", "4g", 0.243, 0.1229, 0.5995], ["O", "4g", 0.284, 0.3925, 0.0634]], "relaxed_in": "r²SCAN", "starting_structure": "a measured one from the Crystallography Open Database"}, "ground_state": {"method": "r²SCAN", "program": "dft", "energy_above_hull_meV_per_atom": 0, "magnetic_order": "none"}, "notes_on_the_results": {"notes": ["The bands are r²SCAN's, corrected by a fit to HSE06's own levels at 46 k-points. Near the edges the fit misses a point that is left out of it by about 8 meV, on average.", "The bands have a gap of 4.86 eV, against a gap of 3.79 eV in r²SCAN with spin–orbit coupling.", "Within 0.3 eV of their bottom, the conduction bands have minima at the zone-boundary point k = (0, 0.5, 0) (one valley) and at Γ (one valley, 0.20 eV higher). Here k is in the reciprocal axes of the conventional cell. Valleys with a barrier of under 15 meV between them count as one.", "The highest power factor is sought among the dopings of 10¹⁷ to 10²¹ per cm³ that give the coefficient the carriers' own sign, and leave the Fermi level within 0.5 eV of the gap. At 600 and 900 K it is still rising at one of those limits.", "The remaining notes are on the crystal's structure and ground state.", "Only estimates put some other structures of this formula higher, so one may still be lower. They rest partly on a stored DFT result in the DFT code's r²SCAN, and partly on a structure that a learned potential relaxed, and DFT didn't."]}, "run_times": {"this_property": ["r²SCAN+SOC single point with band energies, 6 runs (12 atoms, 72 k-points): from 13 s (bands at 34 k-points) to 70 s (bands at 140 k-points) on 16 vCPUs, summing to 3.6 min.", "Gaussian-process model of a hybrid's correction to the bands, 3 runs: 2 s each on 4 vCPUs (Intel Xeon), summing to 6 s.", "HSE06+SOC single point with band energies, 2 runs (12 atoms, 36 k-points, light settings): 5.9 min (bands at 14 k-points) and 6.0 min (bands at 18 k-points) on 16 vCPUs.", "BoltzTraP2, band interpolation and Boltzmann transport (12 atoms, 13 bands, 372 irreducible k-points): 9 s on 4 vCPUs (Intel Xeon).", "BoltzTraP2, band interpolation and search for valleys (12 atoms, 13 bands, 372 irreducible k-points): 4 s on 4 vCPUs (Intel Xeon).", "Together these used 4.2 vCPU-hours."]}}